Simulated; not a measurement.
{"formula": "Ba3CaMo2O9", "space_group": "C2", "property": "a calculation that gave no result", "of": {"calculation": "a search for hops corrected by DFT", "settings": {"ion": "Ca", "by": "interstitial", "directions": 1}}, "method": {"name": "a search for hops corrected by DFT, for the crystal as relaxed in r²SCAN+U (U = 2.7 eV on Mo)", "program": "UPET 0.3.1, and the DFT code"}, "notes": ["The remaining notes are on the crystal's structure and ground state.", "The gap in r²SCAN+U may be too narrow, but a U on Mo or W can also open a gap in a crystal that is really a metal.", "r²SCAN+U can choose the wrong magnetic order, or give one to a crystal that really has none.", "A U can give moments to a compound with one d electron that really has none, as it does the metal SrVO₃, and VO₂, whose ions really pair.", "With a U, an order of the d orbitals can distort a crystal far more than it really does."], "caution": "Some of these results are doubtful; see the notes after them.", "structure": {"cell": {"a": 10.27, "b": 5.846, "c": 7.241, "beta": 90.74}, "sites": [["Ba", "2a", 0, 0, 0], ["Ba", "4c", 0.1671, 0.4936, 0.3319], ["Ca", "2b", 0, 0.996, 0.5], ["Mo", "4c", 0.1653, 0.4944, 0.8327], ["O", "2a", 0, 0.5008, 0], ["O", "4c", 0.0874, 0.263, 0.6848], ["O", "4c", 0.0919, 0.7333, 0.6954], ["O", "4c", 0.1796, 0.9895, 0.3193], ["O", "4c", 0.2452, 0.2808, 0.0043]], "relaxed_in": "r²SCAN+U (U = 2.7 eV on Mo)", "starting_structure": "a calculated one from the Alexandria database"}, "ground_state": {"method": "r²SCAN+U", "program": "dft", "energy_above_hull_meV_per_atom": 10, "magnetic_order": "antiferromagnetic"}, "notes_on_the_results": {"notes": ["Those differ slightly, which adds to the error of any difference between the runs, and can by itself fail a check.", "No barrier is given for interstitial Ca, since one candidate hop's saddle wasn't reached or wasn't sought, and the learned potential's rough energy halfway along it, 0.59 eV in this supercell, leaves open that this hop gives a lower path, once 0.45 eV is allowed for that energy's error. The search ran in the learned potential PET-OMat, in a supercell of 60 atoms that repeats every 9.3 Å, with the crystal's lattice held. The interstitial is made by adding Ca²⁺, against a uniform background charge. As the potential relaxes it in this supercell, without DFT, the interstitial can rest in several forms. The lowest turned up only along one of the paths, and is at (0.08, 0.66, 0.18), with 4 O at 2.17 to 2.30 Å, 1 more O at 2.60 Å, 2 Ba at 2.65 to 2.91 Å and 3 Mo at 2.81 to 3.24 Å. Form A, which is 0.07 eV higher, is at (0.08, 0.66, 0.18), with 4 O at 2.16 to 2.31 Å, 1 more O at 2.57 Å, 2 Ba at 2.66 to 2.90 Å and 3 Mo at 2.80 to 3.24 Å. Form B, which is 0.10 eV higher, is at (0.09, 0.33, 0.18), with 4 O at 2.18 to 2.26 Å, 2 more O at 2.79 to 2.82 Å, 2 Ba at 2.65 to 2.89 Å and 3 Mo at 2.90 to 3.14 Å. Form C, which is 0.16 eV higher, is at (0.24, 0.29, 0.48), with 4 O at 2.18 to 2.22 Å, 2 Ba at 2.67 to 2.84 Å and 2 Mo at 2.97 to 3.07 Å. Form D, which is 0.19 eV higher, is at (0.04, 0.46, 0.50), with 4 O at 2.14 to 2.27 Å, 1 more O at 2.83 Å, 2 Ba at 2.67 to 2.91 Å, 2 Mo at 2.85 to 3.18 Å and 2 Ca at 2.84 to 3.17 Å. Form E, which is 0.21 eV higher, is at (0.29, 0.56, 0.19), with 4 O at 2.14 to 2.33 Å, 1 more O at 2.54 Å, 2 Ba at 2.65 to 2.94 Å and 2 Mo at 2.76 to 2.98 Å. Form F, which is 0.46 eV higher, is at (0.07, 0.19, 0.14), with 4 O at 2.17 to 2.23 Å, 2 Ba at 2.64 to 2.91 Å and 3 Mo at 2.96 to 3.10 Å. Form G, which is 0.56 eV higher, is at (0.38, 0.47, 0.16), with 4 O at 2.12 to 2.29 Å, 2 Ba at 2.65 to 2.97 Å, 3 Mo at 2.90 to 3.19 Å and 1 Ca at 2.86 Å. In r²SCAN+U, form A is the lowest, and the form that turned up along a path is 0.02 eV higher, form C is 0.21 eV higher, form B is 0.25 eV higher, form F is 0.27 eV higher, form E is 0.31 eV higher, form G is 0.61 eV higher and form D is 0.69 eV higher. Energies are counted from the interstitial's lowest form, and the potential's values, in the same supercell, are in brackets. Those values, all of the potential's other figures below and the lengths of the hops come from structures that the potential relaxed and DFT didn't. The potential's figures are counted from its own lowest form, which it puts 0.07 eV below the one that is lowest in r²SCAN+U. The interstitial's hops calculated in r²SCAN+U are one from form B to form F, of 0.87 Å, with its saddle at 0.22 eV (0.31); one from form E to form G, of 1.03 Å, at 0.52 eV (0.52); one from form A to form B, of 1.98 Å, at 0.81 eV (0.75); one from form C to form E, of 2.68 Å, at 0.88 eV (0.80); one from form C to form G, of 2.92 Å, at 0.88 eV (0.80); one from form C to form C, of 2.94 Å, at 0.95 eV (0.86); one from form B to form E, of 2.47 Å, at 0.99 eV (0.71); one from form F to form G, of 3.52 Å, at 1.00 eV (0.96); one from form A to form F, of 3.09 Å, at 1.01 eV (1.02); one from form C to form D, of 2.99 Å, at 1.01 eV (0.90); one from form A to form E, of 2.30 Å along ⟨210⟩, at 1.02 eV (0.72); one from form C to form G, of 3.42 Å, at 1.12 eV (0.77); one from form C to form E, of 2.74 Å, at 1.12 eV (0.98); one from form C to form D, of 2.29 Å, at 1.19 eV (0.83); one from form A to form G, of 2.73 Å, at 1.78 eV (0.98). The potential's own energies, on structures that it relaxed and DFT didn't, give 0.80 eV in this supercell. Taken as they stand, DFT's give a path along b at 0.95 eV. That figure is at best an upper limit, and doesn't count as a value. The potential's own figures are also in doubt, since the interstitial's forms shift against each other by 0.23 eV between supercells of 60 and 240 atoms. Within one search, any second potential only recalculates the energies, with no atom moved, and its figures aren't given here.", "The remaining notes are on the crystal's structure and ground state.", "The crystal's relaxation began in space group P-3m1 with 15 atoms in the primitive cell, and didn't keep that symmetry."]}, "run_times": {"this_calculation": ["The learned potential PET-OMat, relaxations and nudged elastic bands for an interstitial's hops, then single points of the smaller cell in MACE-MPA-0 (61 atoms, at least 41 paths, minima and saddles relaxed again with 241 atoms): 1.8 h on 16 vCPUs (AMD EPYC).", "The learned potential PET-OMat, finite-difference Hessian to precondition DFT's steps, 23 runs (61 atoms): 28 to 56 s each on 4 vCPUs, summing to 16 min.", "r²SCAN+U single point, 91 runs (61 atoms, 1 k-point, spin-polarised, charged cell): 28 s to 5.0 min each on 4 vCPUs, summing to 2.7 h.", "r²SCAN+U single point, 46 runs (61 atoms, 1 k-point, spin-polarised, charged cell): 2.1 to 21 min each on 4 vCPUs, summing to 6.2 h.", "Together these used 66 vCPU-hours."]}}